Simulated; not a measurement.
{"formula": "HfZr2AgN", "space_group": "P4/mmm", "property": "Bader charges", "method": {"name": "r²SCAN, with Bader's analysis of the density", "program": "our DFT code", "known_error": "In our tests on over 100 crystals, our DFT code's and VASP's mean charges of an element differed by 0.01 e in the median, and by about 0.3 e at most, in perchlorates, where our DFT code's match a calculation with all the electrons."}, "notes": ["A Bader charge is not an oxidation state: in a salt it's usually smaller, and in an alloy it also counts how the atoms share the space.", "Our own script averages the atoms' charges, and gives any maximum of the density on a bond between two like atoms of a non-metal or metalloid to those atoms.", "Electrons between the atoms, as in an electride, count as an atom's unless the density has a maximum there.", "The values leave out spin–orbit coupling."], "structure": {"cell": {"a": 4.469, "c": 4.4}, "sites": [["Hf", "1a", 0, 0, 0], ["Zr", "2e", 0, 0.5, 0.5], ["Ag", "1c", 0.5, 0.5, 0], ["N", "1b", 0, 0, 0.5]], "relaxed_in": "r²SCAN", "starting_structure": "a calculated one from the Alexandria database"}, "values": {"mean_charges_e": {"Hf": 1.28, "Zr": 1.36, "Ag": -1.85, "N": -2.15}, "mean_basin_volumes_Å3": {"Hf": 16.6, "Zr": 15.7, "Ag": 27.6, "N": 12.2}}, "ground_state": {"method": "r²SCAN", "program": "our DFT code", "energy_above_hull_meV_per_atom": 68, "magnetic_order": "none"}, "run_times": {"this_property": ["Our DFT code, r²SCAN single point with Bader charges (5 atoms, 972 k-points): 18 s on 4 vCPUs (AMD EPYC)."]}}